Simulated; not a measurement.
{"formula": "Mg2SnSiP4", "space_group": "I-4", "property": "core-level shift in X-ray photoemission", "of": {"line": "Si 2p", "reference": "silicon, in space group 227"}, "method": {"name": "r²SCAN without spin–orbit coupling, with a core electron taken out of one atom in a supercell of 64 atoms, and the valence electrons relaxed (ΔSCF). Our own script subtracts the reference crystal's result", "program": "VASP 6.6.1, with our DFT code and pydefect 0.10.1 for a charged supercell's images", "known_error": "In our tests on 31 lines of mostly covalent crystals with a gap and no oxygen or halogen, it missed the measured shifts by 0.3 eV on average, usually too high, and by about 0.9 in diamond, AlN and ZnS, while in ionic oxides most shifts were about 1 eV too high."}, "notes": ["The hole leaves the supercell charged. The screening part includes a correction of +0.23 eV for its periodic images, with the electrons' permittivity of 7.8 to 8.3 that our DFT code gives in r²SCAN.", "Counted from the valence band's top, as the known error's measurements of such crystals are too, a shift tells as much of that top as of the atom's charge. Counted from the Fermi level, as most spectra are, the line would lie higher by up to that top's real distance from the conduction band. The top is r²SCAN's, whose error differs between kinds of state, so a small shift between two crystals with unlike tops may be the functional's.", "The reference is counted from its valence band's top, so the shift is higher than it would be from its Fermi level, by up to its gap. The reference's hole is corrected for its periodic images, and that is subtracted with it.", "A positive shift is a higher binding energy than the reference's. The initial-state part is from the level's depth in the ground state, and the screening part is positive where the hole is screened less well than in the reference. Satellites, vibrations and surfaces are left out.", "The level's depth is from the crystal's own cell, and the screening part from two runs of the supercell with the same settings, with the hole and without. There the hole's atom is a species of its own, and the others may have softer PAW files.", "The reference was calculated at its measured structure.", "The remaining notes are on the crystal's structure and ground state.", "The gap in r²SCAN is typically 20 to 30% too narrow, by our tests."], "structure": {"cell": {"a": 5.8, "c": 10.888}, "sites": [["Mg", "2a", 0, 0, 0], ["Mg", "2c", 0, 0.5, 0.25], ["Sn", "2b", 0, 0, 0.5], ["Si", "2d", 0, 0.5, 0.75], ["P", "8g", 0.2287, 0.273, 0.8661]], "relaxed_in": "r²SCAN", "starting_structure": "a calculated one from the Open Quantum Materials Database"}, "values": {"binding_energy_from_the_valence_band_top_eV": 99.56, "binding_energy_shift_eV": 0.77, "initial_state_part_eV": 0.5, "screening_part_eV": 0.27, "counted_from": "the valence band's top", "reference_counted_from": "the valence band's top"}, "ground_state": {"method": "r²SCAN", "program": "our DFT code", "energy_above_hull_meV_per_atom": 4, "magnetic_order": "none"}, "run_times": {"this_property": ["Our DFT code, r²SCAN DFPT permittivity and Born charges with their ground state (8 atoms, 5×5×5 k-mesh, further k-points of its own for the field's response): 14 s on 16 vCPUs (AMD EPYC).", "Our DFT code, r²SCAN DFPT permittivity and Born charges with their ground state (2 atoms, 9×9×9 k-mesh, further k-points of its own for the field's response): 3 s on 4 vCPUs (AMD EPYC).", "pydefect, image-charge correction, 2 runs: 2 s each on 4 vCPUs (AMD EPYC).", "Its runs, timed or not, include those on its reference."]}}